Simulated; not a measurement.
{"series": "Wet etching of Ge(GeH₃)₃–OGeH₃, with 3 further water molecules", "what_changes": "the etchant", "about": "These values are gathered from the members' own records, and the series may have further members that aren't given here. A pair of members is compared in the methods that have both. The methods disagree on it if two put it in opposite orders, each by more than any stated margin, and it's otherwise too close to tell if one is within that margin. Signs are counted likewise. A percentage is null where the mean size is within the margin. Agreement between methods doesn't show that they're right.", "quantities": [{"quantity": "the free-energy barrier at 25 °C, in kJ/mol, as the largest rise from the separate reactants, their complex or an intermediate", "methods_and_checks": ["Each cluster is a free molecule, whose name gives the bond that breaks after a dash, or as atoms 1 and 2 of its SMILES, and one step's rate isn't a film's etch rate. The functionals' values are def2-TZVPD single points by PySCF 2.15.1, in SMD water unless another continuum is named, on B3LYP-D4's structures, which a learned potential proposed, and with B3LYP-D4's vibrations. Any CCSD(T) is Psi4 1.11's DLPNO, with MP2's correction to the basis limit and ωB97M-V's solvation. The separate reactants are the cluster alone, and the etchant with its waters, each at 1 mol/L but for water, which is pure. Every method's barrier is along the path whose top is the lowest found by ωB97M-V, though it may start from a minimum beside that path, and every method's highest free energy is on that same path, which needn't be the lowest by the other methods. These calculations missed their check against measurements. ωB97M-V's barriers are 13 kJ/mol (17%) off on average for molecules in water, and order 49 of 53 clearly different pairs rightly, but its differences are about as far off as the measured ones are large. Against films' etch rates it's 27 kJ/mol (30%) off for Si, Ge and their compounds, and 44 (54%) too low for metals' oxides. It orders only 24 of 35 clear pairs of films rightly, and wrongly makes nitride faster than silica in dilute HF, and Ge slower than Si in H₂O₂.", {"for": ["OH⁻", "H₃O⁺ (hydrolysis)"], "about": "Water's own path also runs in such a bath, so a barrier above water's doesn't mean that this etchant slows the step."}, {"for": ["HF with H₃O⁺", "HCl"], "about": "The etchant's parts start together, and the cost of bringing them together from a dilute bath is left out."}], "members": [{"member": "water", "note": "Direct.", "ωB97M-V": 100.4, "PBE0-D3(BJ)": 100.8, "r²SCAN-D4": 92.4, "LC-ωPBE-D3(BJ)": 99.7, "ωB97M-V in C-PCM": 107.0}, {"member": "OH⁻", "note": "Associative. Its record lists a doubt.", "ωB97M-V": 34.8, "PBE0-D3(BJ)": 39.5, "r²SCAN-D4": 34.1, "LC-ωPBE-D3(BJ)": 38.3, "ωB97M-V in C-PCM": 42.2}, {"member": "H₃O⁺ (hydrolysis)", "note": "Associative. Its record lists a doubt.", "ωB97M-V": 29.4, "PBE0-D3(BJ)": 38.3, "r²SCAN-D4": 43.1, "LC-ωPBE-D3(BJ)": 33.1, "ωB97M-V in C-PCM": 50.2}, {"member": "HF", "note": "Associative. Its record lists a doubt.", "ωB97M-V": 66.9, "PBE0-D3(BJ)": 73.1, "r²SCAN-D4": 76.9, "LC-ωPBE-D3(BJ)": 63.4, "ωB97M-V in C-PCM": 107.7}, {"member": "F⁻", "note": "Associative. Its record lists a doubt.", "ωB97M-V": 84.2, "PBE0-D3(BJ)": 84.0, "r²SCAN-D4": 77.3, "LC-ωPBE-D3(BJ)": 90.0, "ωB97M-V in C-PCM": 84.1}, {"member": "HF₂⁻", "note": "Associative.", "ωB97M-V": 66.8, "PBE0-D3(BJ)": 78.8, "r²SCAN-D4": 71.8, "LC-ωPBE-D3(BJ)": 73.9, "ωB97M-V in C-PCM": 81.8}, {"member": "HF with H₃O⁺", "note": "Associative. Its zero leaves out the coming together of HF and H₃O⁺ from a dilute bath, whose free energy is +21 kJ/mol by ωB97M-V at 1 mol/L, from three waters round each. Its record lists a doubt.", "ωB97M-V": 8.9, "PBE0-D3(BJ)": 21.9, "r²SCAN-D4": 20.7, "LC-ωPBE-D3(BJ)": 14.1, "ωB97M-V in C-PCM": 27.5}, {"member": "H₃PO₄", "note": "Associative.", "ωB97M-V": 52.1, "PBE0-D3(BJ)": 59.1, "r²SCAN-D4": 63.6, "LC-ωPBE-D3(BJ)": 52.8, "ωB97M-V in C-PCM": 76.0}, {"member": "HCl", "note": "Associative. Its zero leaves out the coming together of Cl⁻ and H₃O⁺ from a dilute bath, whose free energy is +22 kJ/mol by ωB97M-V at 1 mol/L, from three waters round each. Its record lists a doubt.", "ωB97M-V": 22.8, "PBE0-D3(BJ)": 32.6, "LC-ωPBE-D3(BJ)": 26.2, "ωB97M-V in C-PCM": 31.3}, {"member": "H₂O₂, keeping its O–O bond", "note": "Direct. Its record lists a doubt.", "ωB97M-V": 107.9, "PBE0-D3(BJ)": 109.0, "r²SCAN-D4": 105.7, "LC-ωPBE-D3(BJ)": 108.8, "ωB97M-V in C-PCM": 137.2}]}, {"quantity": "the path's highest free energy above the separate reactants at 25 °C, in kJ/mol", "methods_and_checks": ["Each cluster is a free molecule, whose name gives the bond that breaks after a dash, or as atoms 1 and 2 of its SMILES, and one step's rate isn't a film's etch rate. The functionals' values are def2-TZVPD single points by PySCF 2.15.1, in SMD water unless another continuum is named, on B3LYP-D4's structures, which a learned potential proposed, and with B3LYP-D4's vibrations. Any CCSD(T) is Psi4 1.11's DLPNO, with MP2's correction to the basis limit and ωB97M-V's solvation. The separate reactants are the cluster alone, and the etchant with its waters, each at 1 mol/L but for water, which is pure. Every method's barrier is along the path whose top is the lowest found by ωB97M-V, though it may start from a minimum beside that path, and every method's highest free energy is on that same path, which needn't be the lowest by the other methods. These calculations missed their check against measurements. ωB97M-V's barriers are 13 kJ/mol (17%) off on average for molecules in water, and order 49 of 53 clearly different pairs rightly, but its differences are about as far off as the measured ones are large. Against films' etch rates it's 27 kJ/mol (30%) off for Si, Ge and their compounds, and 44 (54%) too low for metals' oxides. It orders only 24 of 35 clear pairs of films rightly, and wrongly makes nitride faster than silica in dilute HF, and Ge slower than Si in H₂O₂.", {"for": ["OH⁻", "H₃O⁺ (hydrolysis)"], "about": "Water's own path also runs in such a bath, so a barrier above water's doesn't mean that this etchant slows the step."}, {"for": ["HF with H₃O⁺", "HCl"], "about": "The etchant's parts start together, and the cost of bringing them together from a dilute bath is left out."}], "members": [{"member": "water", "ωB97M-V": 100.4, "PBE0-D3(BJ)": 100.8, "r²SCAN-D4": 92.4, "LC-ωPBE-D3(BJ)": 99.7, "ωB97M-V in C-PCM": 107.0}, {"member": "OH⁻", "ωB97M-V": 34.8, "PBE0-D3(BJ)": 39.5, "r²SCAN-D4": 34.1, "LC-ωPBE-D3(BJ)": 38.3, "ωB97M-V in C-PCM": 42.2}, {"member": "H₃O⁺ (hydrolysis)", "ωB97M-V": 29.4, "PBE0-D3(BJ)": 38.3, "r²SCAN-D4": 43.1, "LC-ωPBE-D3(BJ)": 33.1, "ωB97M-V in C-PCM": 50.2}, {"member": "HF", "ωB97M-V": 66.9, "PBE0-D3(BJ)": 73.1, "r²SCAN-D4": 76.9, "LC-ωPBE-D3(BJ)": 63.4, "ωB97M-V in C-PCM": 107.7}, {"member": "F⁻", "ωB97M-V": 84.2, "PBE0-D3(BJ)": 84.0, "r²SCAN-D4": 77.3, "LC-ωPBE-D3(BJ)": 90.0, "ωB97M-V in C-PCM": 84.1}, {"member": "HF₂⁻", "ωB97M-V": 66.8, "PBE0-D3(BJ)": 78.8, "r²SCAN-D4": 71.8, "LC-ωPBE-D3(BJ)": 73.9, "ωB97M-V in C-PCM": 81.8}, {"member": "HF with H₃O⁺", "ωB97M-V": 8.9, "PBE0-D3(BJ)": 20.7, "r²SCAN-D4": 20.7, "LC-ωPBE-D3(BJ)": 13.7, "ωB97M-V in C-PCM": 27.5}, {"member": "H₃PO₄", "ωB97M-V": 52.1, "PBE0-D3(BJ)": 59.1, "r²SCAN-D4": 63.6, "LC-ωPBE-D3(BJ)": 52.8, "ωB97M-V in C-PCM": 76.0}, {"member": "HCl", "ωB97M-V": 22.8, "PBE0-D3(BJ)": 32.6, "LC-ωPBE-D3(BJ)": 26.2, "ωB97M-V in C-PCM": 31.3}, {"member": "H₂O₂, keeping its O–O bond", "ωB97M-V": 107.9, "PBE0-D3(BJ)": 109.0, "r²SCAN-D4": 105.7, "LC-ωPBE-D3(BJ)": 108.8, "ωB97M-V in C-PCM": 137.2}]}, {"quantity": "the free energy of the whole reaction with the neutral reagent, between separate molecules with no explicit water at 25 °C, in kJ/mol", "methods_and_checks": ["Each cluster is a free molecule, whose name gives the bond that breaks after a dash, or as atoms 1 and 2 of its SMILES, and one step's rate isn't a film's etch rate. The functionals' values are def2-TZVPD single points by PySCF 2.15.1, in SMD water unless another continuum is named, on B3LYP-D4's structures, which a learned potential proposed, and with B3LYP-D4's vibrations. Any CCSD(T) is Psi4 1.11's DLPNO, with MP2's correction to the basis limit and ωB97M-V's solvation. The separate reactants are the cluster alone, and the etchant with its waters, each at 1 mol/L but for water, which is pure.", "Against eight measured equilibria, ωB97M-V's net reactions are 28 kJ/mol (109%) too favourable for the four in which HF replaces a borate's OH, and 6 (47%) off on average for the rest.", {"for": ["HF"], "about": "Against the NBS tables (Wagman et al., J. Phys. Chem. Ref. Data 11, Suppl. 2, 1982), ωB97M-V in SMD hydrates a lone HF 14 kJ/mol (43%) too weakly, and a water 4 kJ/mol (16%) too strongly, which by itself makes the side with HF too high."}], "members": [{"member": "water", "ωB97M-V": -5.0, "PBE0-D3(BJ)": -4.1, "r²SCAN-D4": -5.6, "LC-ωPBE-D3(BJ)": -2.0, "ωB97M-V in C-PCM": -2.6}, {"member": "HF", "ωB97M-V": -38.4, "PBE0-D3(BJ)": -34.3, "r²SCAN-D4": -38.9, "LC-ωPBE-D3(BJ)": -33.9, "ωB97M-V in C-PCM": -31.6}, {"member": "H₃PO₄", "ωB97M-V": -22.3, "PBE0-D3(BJ)": -20.5, "r²SCAN-D4": -16.7, "LC-ωPBE-D3(BJ)": -22.6, "ωB97M-V in C-PCM": -7.9}, {"member": "HCl", "ωB97M-V": -66.2, "PBE0-D3(BJ)": -69.2, "r²SCAN-D4": -64.1, "LC-ωPBE-D3(BJ)": -61.5, "ωB97M-V in C-PCM": -57.9}, {"member": "H₂O₂, keeping its O–O bond", "ωB97M-V": -3.1, "PBE0-D3(BJ)": -0.5, "r²SCAN-D4": -6.2, "LC-ωPBE-D3(BJ)": 2.5, "ωB97M-V in C-PCM": 1.0}], "agreement": {"margin": 4.0, "all methods": {"on_each_member's_sign": {"agree": 3, "disagree": 0, "too_close_to_tell": 2}, "on_each_pair's_order": {"agree": 9, "disagree": 0, "too_close_to_tell": 1}}, "PBE0-D3(BJ) against ωB97M-V": {"on_each_member's_sign": {"agree": 4, "disagree": 0, "too_close_to_tell": 1}, "on_each_pair's_order": {"agree": 9, "disagree": 0, "too_close_to_tell": 1}, "mean_difference": 1.28, "mean_absolute_difference_as_percent_of_the_mean_size": 9.2, "mean_absolute_difference_in_changes_between_members_as_percent_of_their_mean_size": 10.0}, "r²SCAN-D4 against ωB97M-V": {"on_each_member's_sign": {"agree": 4, "disagree": 0, "too_close_to_tell": 1}, "on_each_pair's_order": {"agree": 9, "disagree": 0, "too_close_to_tell": 1}, "mean_difference": 0.7, "mean_absolute_difference_as_percent_of_the_mean_size": 8.8, "mean_absolute_difference_in_changes_between_members_as_percent_of_their_mean_size": 12.6}, "LC-ωPBE-D3(BJ) against ωB97M-V": {"on_each_member's_sign": {"agree": 3, "disagree": 0, "too_close_to_tell": 2}, "on_each_pair's_order": {"agree": 9, "disagree": 0, "too_close_to_tell": 1}, "mean_difference": 3.5, "mean_absolute_difference_as_percent_of_the_mean_size": 13.4, "mean_absolute_difference_in_changes_between_members_as_percent_of_their_mean_size": 8.5}, "ωB97M-V in C-PCM against ωB97M-V": {"on_each_member's_sign": {"agree": 3, "disagree": 0, "too_close_to_tell": 2}, "on_each_pair's_order": {"agree": 9, "disagree": 0, "too_close_to_tell": 1}, "mean_difference": 7.2, "mean_absolute_difference_as_percent_of_the_mean_size": 26.7, "mean_absolute_difference_in_changes_between_members_as_percent_of_their_mean_size": 17.7}}}]}